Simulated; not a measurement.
{"formula": "PtGa2Br8", "space_group": "C2/m", "property": "relaxed structure and formation energy", "method": {"name": "r²SCAN+rVV10", "program": "our DFT code", "known_error": "On crystals of molecules or chains in our tests, it missed measured formation enthalpies by 0.07 eV per atom and volumes by 3% on average. Its competing phases and elements may have used any of our builds. Put on one zero, their energies agreed within 0.13 meV per atom in nine of ten, but about one magnetic run in fifty ended in another state."}, "notes": ["The values with spin–orbit coupling rest on a further run, with no atom moved. All the others leave it out. In our tests on six compounds, our DFT code and VASP differed by 0.01 eV per atom on average in the coupling's effect on the formation energy.", "The hull is built from a list of measured and predicted phases of these elements, in the same method. Most of those were relaxed by a learned potential and then loosely by DFT, which in a few left the potential's cell as it was.", "In our tests the cohesive energies of 22 transition metals missed by 0.4 eV per atom on average, and a compound carries its elements' errors in proportion.", "The cohesive energy is relative to free atoms, and not to free molecules.", "A label such as Br1 counts that element's sites, in the structure's order.", "The formation energy is relative to fcc Pt, α-Ga and solid Br₂.", "Our list of phases has no other structure of this formula, so none was compared.", "In a crystal of molecules, the gap in r²SCAN+rVV10 was typically 35 to 45% narrower than by G₀W₀ in our tests.", "With spin–orbit coupling a gap in r²SCAN+rVV10 is usually too narrow, so it needn't be nearer the real one than the gap without."], "structure": {"cell": {"a": 12.583, "b": 7.622, "c": 7.173, "beta": 94.67}, "sites": [["Pt", "2a", 0, 0, 0], ["Ga", "4i", 0.2156, 0, 0.3323], ["Br", "4i", 0.1624, 0, 0.6302], ["Br", "4i", 0.394, 0, 0.3049], ["Br", "8j", 0.1198, 0.2235, 0.1433]], "relaxed_in": "r²SCAN+rVV10", "before_relaxation": {"source": "a calculated one, made by putting other elements into a structure from the Materials Project or the Crystallography Open Database and relaxing it with the learned potential PET-OMat", "space_group": "C2/m", "cell": {"a": 13.369, "b": 8.725, "c": 7.665, "beta": 96.72}, "sites": [["Pt", "2a", 0, 0, 0], ["Ga", "4i", 0.2105, 0, 0.3265], ["Br", "4i", 0.1816, 0, 0.6172], ["Br", "4i", 0.3747, 0, 0.2665], ["Br", "8j", 0.1075, 0.1963, 0.1554]]}}, "values": {"formation_energy_eV_per_atom": -0.729, "energy_above_hull_meV_per_atom": 15, "cohesive_energy_eV_per_atom": 2.91, "band_gap_eV": 2.17, "gap_is_direct": false, "least_direct_gap_eV": 2.2, "density_g_per_cm3": 4.72, "volume_Å3_per_atom": 31.16, "magnetic_order": "none", "formation_energy_with_spin_orbit_eV_per_atom": -0.718, "band_gap_with_spin_orbit_eV": 1.97, "least_direct_gap_with_spin_orbit_eV": 1.99, "dimensions_of_bonding": 0, "is_polar": false, "nearest_neighbours_Å": {"Ga–Br": 2.27, "Pt–Br": 2.44}, "neighbours": {"Pt": "4 Br at 2.44 Å [PtBr₄ square]", "Ga": "4 Br (1 at 2.27, 1 at 2.29 and 2 at 2.43 Å) [GaBr₄ tetrahedron, angles 89 to 117°]", "Br1": "1 Ga at 2.29 Å", "Br2": "1 Ga at 2.27 Å", "Br3": "1 Ga at 2.43 Å and 1 Pt at 2.44 Å (Ga–Br–Pt 90°)"}, "shortest_distances_of_other_pairs_Å": {"Pt–Ga": 3.46}, "lowest_mixture_of_other_formulas": [{"formula": "GaBr3", "space_group": "P2_1/c", "share_of_atoms": 0.727, "formation_energy_eV_per_atom": -0.912, "structure_is_from": "the Materials Project"}, {"formula": "PtBr3", "space_group": "R-3", "share_of_atoms": 0.182, "formation_energy_eV_per_atom": -0.322, "structure_is_from": "the Materials Project"}, {"formula": "PtBr", "space_group": "R-3m", "share_of_atoms": 0.091, "formation_energy_eV_per_atom": -0.238, "structure_is_from": "Alexandria"}], "energy_above_that_mixture_meV_per_atom": 15}, "notes_on_the_results": {"notes": ["DFT reaches this structure both by itself and after a learned potential has taken the relaxation's first steps. No distortion of lower symmetry was looked for, except any that an order of spins or orbitals brings, so the crystal may be unstable against one.", "Through its 4 Br, Pt shares edges with 2 Ga. Through its 4 Br, Ga shares an edge with 1 Pt.", "The strongest bonds, judged by their lengths, form separate PtGa₂Br₈ groups, and the shortest contact between those is Pt–Br at 3.48 Å.", "No moments survive from a start with parallel spins.", "The band gap is indirect, from the zone-boundary point k = (1, 0, 0) to the zone-boundary point k = (0.5, 0.5, 0). The least direct gap lies at the zone-boundary point k = (0.5, 0.5, 0). Here k is in the reciprocal axes of the conventional cell."]}, "run_times": {"relaxation_and_ground_state": ["Our DFT code, r²SCAN+rVV10 single point, 3 runs (11 atoms): from 11 s (30 k-points, spin-polarised) to 23 s (24 k-points, spin-polarised) on 4 vCPUs (Intel Xeon), summing to 48 s.", "Our DFT code, r²SCAN+rVV10 relaxation, 3 runs (11 atoms): from 4 s (18 k-points, 6 steps) to 10 s (30 k-points, 8 steps) on 16 vCPUs, summing to 20 s.", "Our DFT code, r²SCAN+rVV10 relaxation (11 atoms, 18 k-points, 6 steps): 34 s on 4 vCPUs (Intel Xeon).", "Our DFT code, r²SCAN+rVV10 single point with band energies, 2 runs (11 atoms, 30 k-points): 8 s (bands at 76 k-points) and 11 s (bands at 72 k-points) on 16 vCPUs (Intel Xeon).", "Our DFT code, r²SCAN+rVV10+SOC single point with band energies, 2 runs (11 atoms, 18 k-points): 4 s (bands at 10 k-points) and 15 s (with a search for the band edges over many further k-points) on 16 vCPUs.", "Together these used 21 vCPU-minutes."]}}